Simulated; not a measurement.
{"formula": "InSiP3", "space_group": "Pnma", "property": "point defect", "of": {"defect": "interstitial H"}, "method": {"name": "HSE06 supercell at one k-point, with the atoms held where r²SCAN left them after a search in PBEsol, and corrected for its size", "program": "VASP 6.6.1, with our DFT code for the band gap and the permittivities, and pydefect 0.10.1 for the correction", "known_error": "Hydrogen's levels were 0.09 eV from measured ones on average in eight semiconductors."}, "notes": ["Charges from +1 to −1 were calculated, in a supercell of 80 atoms whose images lie 12.2 Å apart. There, at one mean-value k-point, away from Γ, VASP relaxed 14 defect structures with PBEsol, and then, with r²SCAN, the best at each charge that the defect held. A relaxation stops, often at its first step in the second functional, once it is predicted to gain under 4 meV more in the first or 8 meV in the second, and that gain is counted. One that runs out of steps may have up to 50 meV left. The size correction (after Kumagai and Oba) uses a static permittivity of 19 to 27 by axis.", "Only its likeliest places were calculated, so a lower one may have been missed. Only the nearest neighbours are listed, so longer bonds may be left out."], "caution": "The crystal's structure or ground state is in some doubt; see the notes after the results.", "values": {"host_band_gap_eV": 0.51, "stable_charges": [1, -1], "transition_levels": [{"charges": "+1/-1", "above_valence_band_eV": 0.35, "below_conduction_band_eV": 0.15}]}, "structure": {"cell": {"a": 6.124, "b": 10.182, "c": 6.58}, "sites": [["In", "4a", 0, 0, 0], ["Si", "4c", 0.0005, 0.25, 0.4199], ["P", "4c", 0.1296, 0.25, 0.1011], ["P", "8d", 0.0968, 0.0665, 0.5927]], "relaxed_in": "r²SCAN", "starting_structure": "a calculated one from the Alexandria database"}, "ground_state": {"method": "r²SCAN", "program": "our DFT code", "energy_above_hull_meV_per_atom": 19, "magnetic_order": "none"}, "notes_on_the_results": {"notes": ["VASP then ran HSE06 on two of the defect's structures and on the perfect cell, with the atoms held. Those are the states that were stable in r²SCAN or might become so, and the hybrid hasn't tested any other charge. The valence-band top is the perfect cell's highest level, moved by r²SCAN's step from its k-point to the true top, and the gap of 0.5 eV is HSE06's by our DFT code.", "As the Fermi level rises through the gap, the defect's charge goes from +1 to −1. (+1/−1) lies 0.35 eV above the valence-band top and 0.15 eV below the conduction-band bottom. It takes more than one electron at once (negative U), and there the charge 0 lies 0.14 eV higher by a hydrogen-like estimate.", "Counting from the valence-band top, the study from r²SCAN's energies, in the same gap, has (+1/−1) at 0.31 eV.", "At a charge of +1, it has 1 P at 1.43 Å. At a charge of −1, it has 1 Si at 1.56 Å.", "The remaining notes are on the crystal's structure and ground state.", "In r²SCAN, a gap as narrow as this crystal's is often half the real one, or less."]}, "run_times": {"this_property": ["Our DFT code, r²SCAN single point (20 atoms, 24 k-points): 14 s on 4 vCPUs (Intel Xeon).", "Our DFT code, HSE06 single point with band energies, 3 runs (20 atoms, 54 k-points): from 1.9 min (bands at 2 k-points) to 6.5 min (bands at 14 k-points) on 32 vCPUs (Intel Xeon), summing to 13 min.", "Our DFT code, r²SCAN single point with band energies (20 atoms, 75 k-points, bands at 4 k-points): 19 s on 4 vCPUs (Intel Xeon).", "Our DFT code, r²SCAN DFPT Γ-point phonons, permittivity and Born charges with their ground state (20 atoms, 90 k-points, 360-point k-mesh for the density and further k-points of its own for the field's response): 3.6 min on 16 vCPUs (Intel Xeon).", "pydefect, finite-size charge corrections, 16 runs: 2 to 3 s each on 4 vCPUs (AMD EPYC), summing to 35 s.", "Its runs, timed or not, include those on the perfect crystal, and the semilocal search for the defect's structures."]}}